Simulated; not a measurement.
{"formula": "HgFe2S2", "space_group": "I4/mmm", "property": "refractive index and optical absorption", "method": {"name": "r²SCAN+rVV10 by independent particles, moved to HSE06's gap, without excitons, local fields, phonons or spin–orbit coupling", "program": "dft", "known_error": "We have no test on magnets, and in our tests on 54 other crystals with direct gaps over 1.2 eV, it missed the refractive index measured below the gap by 3% on average."}, "notes": ["HSE06 can open a false gap in a magnetic chalcogenide, pnictide or intermetallic compound of V, Cr, Fe, Co or Ni that is really a metal, or make a real gap far too wide: in one of our tests three times the measured one.", "The onsets share the error of HSE06's gap. In our tests on 44 magnetic insulators of 3d metals, HSE06 missed the measured gap, mostly an edge of absorption, by 0.7 eV on average, and was usually too wide.", "The remaining notes are on the crystal's structure and ground state.", "In square sheets of Fe in tetrahedra, r²SCAN gives moments that are too large, and often a gap. Real crystals with such sheets are mostly metals, with smaller moments or, as in FeSe and LiFeAs, no magnetic order.", "r²SCAN+rVV10 can choose the wrong magnetic order, or give one to a crystal that really has none."], "caution": "Some of these results are doubtful; see the notes after them.", "structure": {"cell": {"a": 3.796, "c": 14.939}, "sites": [["Hg", "2a", 0, 0, 0], ["Fe", "4d", 0, 0.5, 0.25], ["S", "4e", 0, 0, 0.3353]], "relaxed_in": "r²SCAN+rVV10", "starting_structure": "a calculated one from the Alexandria database"}, "values": {"refractive_index_at_long_wavelengths": 2.9, "electronic_permittivity": 8.4, "refractive_index_at_589_nm": 3.49, "refractive_index_at_589_nm_by_polarisation": {"across c": 3.8, "along c": 2.75}, "birefringence_at_long_wavelengths": 0.753, "birefringence_at_589_nm": 1.208, "abbe_number": null, "onset_of_direct_absorption_at_1_per_μm_eV": 1.55, "onset_above_band_gap_eV": 0.26, "onset_of_direct_absorption_at_10_per_μm_eV": 2.48, "direct_absorption_at_589_nm_per_μm": 2.4, "efficiency_of_an_ideal_solar_cell_0.5_μm_thick_by_direct_absorption_percent": 23.4}, "ground_state": {"method": "r²SCAN+rVV10", "program": "dft", "energy_above_hull_meV_per_atom": 55, "magnetic_order": "antiferromagnetic"}, "notes_on_the_results": {"notes": ["Every transition is moved up by 0.99 eV, which makes the least direct gap 1.54 eV, as in HSE06. The band gap in HSE06 is 1.29 eV, and without phonons nothing is absorbed between the two.", "The transition across r²SCAN+rVV10's least direct gap is weak: its Kane energy 2|p|²/m is 0.18 eV, as a mean over polarisations (0.28 across c and 0.00 along c). The first transition at that point whose mean Kane energy is 1 eV or more lies 2.76 eV higher.", "Some polarisation reaches 1 per μm at 1.54 eV, and at 2.14 eV all of them do, a spread of 0.60 eV. By axis, it is first reached at 1.54 eV across c and 2.14 eV along c.", "Up to 9 eV, the mean ε₂, smoothed by 0.1 eV, has 5 peaks, of which the lowest in energy and the most prominent are 1.0 at 1.7 eV, 12 at 3.3 eV, 8.4 at 5.2 eV and 6.7 at 6.9 eV.", "Light of 589 nm lies above the direct gap, so the index there is the real part of a complex one, which we haven't tested and which can change fast with the wavelength. The mean index rises by 0.7020 from 656 to 486 nm, for an Abbe number of 3.6, which doesn't count, since the crystal absorbs at or near those wavelengths.", "Sunlight (AM1.5G) offers 36.0 mA/cm² above the band gap of 1.29 eV, of which a film 500 nm thick on a mirror, with no reflection at its front, absorbs 25.8 by direct transitions. With only the radiative loss of a perfect absorber with that gap, a film's efficiency would be 23.4%. That is as uncertain as the absorption near the edge.", "The shift exceeds the gap that it corrects, so the strength of the absorption near the edge is uncertain. Where that absorption is strong, the index is uncertain too, even at long wavelengths. In a magnet one shift for all transitions is crude, and those within an ion's own shell, which colour many such crystals, are missing. Its magnetic order, with its orbitals, has less symmetry than the given structure, and so adds to any difference between polarisations. Domains, or warmth, would average that part out. If p, d or f levels of Hg form a band edge, spin–orbit coupling mixes them, which can brighten a weak or forbidden transition, though not one that parity forbids, and can shrink the spread between polarisations.", "The order of its spins splits polarisations that the given structure makes alike, so the spread of the onsets is unsure, and the birefringence may owe something to that order.", "The remaining notes are on the crystal's structure and ground state.", "The crystal's relaxation moved far from the starting structure.", "The crystal's strongest bonds, judged by their lengths, formed layers before its relaxation, and now form a three-dimensional network.", "In its magnetic order, a distortion strains the crystal by up to 1.9%, which is averaged out in the structure that is given."]}, "run_times": {"this_property": ["HSE06 single point with band energies (10 atoms, 36 k-points, bands at 5 k-points, spin-polarised): 22 s on 16 vCPUs (Intel Xeon).", "r²SCAN+rVV10 single point with independent-particle optics (10 atoms, 200 k-points, 100-point k-mesh for the optics, 126 bands, k·p interpolation between the k-points, spin-polarised): 49 s on 16 vCPUs (Intel Xeon).", "r²SCAN+rVV10 single point with independent-particle optics (10 atoms, 200 k-points, 1 k-point for the optics, 35 empty bands, spin-polarised): 32 s on 16 vCPUs (Intel Xeon).", "Together these used 27 vCPU-minutes."]}}